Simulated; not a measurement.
{"material": "amorphous HfAl₂O₅", "defect": "Zn in place of Al", "method": "These results are calculated by density functional theory, in the hybrid HSE06 unless a key names another functional. The film is modelled by 6 periodic cells, with no surface, which were chosen from 8 for a low energy and a wide gap. First the learned potential PET-MAD-S 1.6 quenched them from the melt at about 70 K/ps, with springs to keep hot anions from pairing. r²SCAN then aged each by keeping whichever of over 100 local disturbances lowered it, and r²SCAN+rVV10 relaxed it to zero stress. Plain r²SCAN then relaxed its atoms once more. Each site is a random Al atom of a cell. The film only relaxes about the defect, and isn't melted or annealed with it, so an impurity that was there during growth may be bonded otherwise. Our plane-wave PAW DFT code relaxed each charge at fixed volume and spin, first in r²SCAN (500 eV) from distorted starts and from the neighbouring charges' structures, and then in HSE06 (450 eV) from the best of those, at the k-point (¼, ¼, ¼), with Γ too for the band edges. Spin–orbit coupling and zero-point motion are left out. Charged cells have Kumagai and Oba's correction, and vertical levels that of Gake et al., both in our own code, with the film's dielectric constants from perturbation theory in r²SCAN, at Γ in one to three of its cells.", "known_error": "In our tests, mostly on vacancies, H and main-group guests in oxides and nitrides, a site's thermodynamic level in HSE06 moved by 0.05 eV in VASP at the same structures (root mean square), by 0.2 in a cell four times as large, and by 0.2 with 60% more starts, which moved a mean of six sites by 0.1. Most hardly moved, and a few by 1 eV or more. Those starts moved HSE06's vertical levels by 0.4 eV, and formation energies in both HSE06 and r²SCAN by 0.2, apart from two sites in Si₃N₄. Where we compared them, HSE06's gaps of such cells lay from about 1.5 eV under measured ones (SiO₂ and AlN) to about 1 over (Nb₂O₅), so whether a level near an edge is in a real film's gap isn't settled.", "check_against_measurements": "In HSE06, eleven vertical levels in amorphous oxides were 0.9 eV from measured absorption, photoemission and detrapping energies (root mean square), which misses our bar of 0.6, though an absorption also has the attraction that these leave out. The error in a change was 1.2 eV, against 2.1 for predicting none. HSE06's thermodynamic levels in two silicate glasses failed against redox potentials in melts: under 80% of pairs were in order, and changes were worse than predicting none. A melt compensates each charge and these cells don't, and the errors follow the defect's charge, by about 1 eV for each unit.", "definitions": "A level is the Fermi level at which two relaxed charges are equal in energy, whatever barrier lies between them. A vertical level keeps the atoms of its first charge, and has no attraction between electron and hole. Each method's edges are its own highest filled and lowest empty levels of the same cell with nothing added. They can be tail states, and they and the film's own traps can lie on the miscoordinated atoms that a fast quench leaves. U is the level at which a charge gains an electron less that at which it loses one. It is given only at sites where every carrier is on or beside the defect, and the spin on the Zn changes in both steps with no bond between anions made or broken, so its mean needn't be the difference of the mean levels. A carrier counts as spread if under about half of it lies in a sphere of 15 atoms' volume. So small a cell can't hold a shallow, hydrogen-like state. A state with no unpaired electron is spin-restricted. Each method has its own state of each charge, which is the lowest that it found, except that one with a spread carrier has to be 0.7 eV lower to count, and one with a carrier trapped elsewhere 0.5 eV. Charges that weren't tried can be lower, as the film itself can trap further carriers. A bond is any contact within 0.45 Å of the covalent radii's sum that no third atom bridges at over 80°. Formation energies have the Fermi level at the method's own valence edge, and exchange atoms with hcp Zn and fcc Al. They leave out what the glass itself gained, where undoing the defect shows a gain. If the Zn held all the change, its formal valence would be the charge plus 3.", "charges_tried": ["0", "−1"], "sites": 6, "levels": [{"charges": "0/−1", "above_valence_edge_in_hse06_ev": {"mean": 1.09, "standard_deviation": 0.14, "sites": 6}, "below_conduction_edge_in_hse06_ev": {"mean": 4.64, "standard_deviation": 0.25, "sites": 6}, "above_valence_edge_by_site_in_hse06_ev": [1.24, 0.93, 1.14, 1.03, 0.96, 1.27], "above_valence_edge_where_all_carriers_are_on_or_beside_the_defect_in_hse06_ev": {"mean": 1.01, "standard_deviation": 0.09, "sites": 4}, "above_valence_edge_in_r2scan_ev": {"mean": 0.47, "standard_deviation": 0.1, "sites": 6}, "notes_on_hse06": ["At 4 of the 6 sites the spin changes on the atoms beside the Zn, and hardly on the Zn itself.", "At 2 of the 6 sites a carrier lies mainly on the film's atoms beyond the defect's first neighbours at charge 0, in a trap that the film has anyway or that the defect made."]}], "vertical_levels": [{"from_charge": "0", "to_charge": "−1", "above_valence_edge_in_hse06_ev": {"mean": 2.64, "standard_deviation": 0.21, "sites": 4}, "below_conduction_edge_in_hse06_ev": {"mean": 3.08, "standard_deviation": 0.35, "sites": 4}, "above_valence_edge_by_site_in_hse06_ev": [null, 2.46, 2.68, 2.92, 2.51, null], "notes_on_hse06": ["At 2 of the 6 sites there is no value, as a carrier lay away from the defect, the orbital nearest the gap wasn't the defect's, the changed state wasn't found on it, or a calculation failed. The mean leaves such sites out."]}, {"from_charge": "−1", "to_charge": "0", "above_valence_edge_in_hse06_ev": {"mean": 0.01, "standard_deviation": 0.06, "sites": 2}, "below_conduction_edge_in_hse06_ev": {"mean": 5.73, "standard_deviation": 0.06, "sites": 2}, "above_valence_edge_by_site_in_hse06_ev": [null, null, 0.05, null, -0.03, null], "notes_on_hse06": ["At 4 of the 6 sites there is no value, as a carrier lay away from the defect, the orbital nearest the gap wasn't the defect's, the changed state wasn't found on it, or a calculation failed. The mean leaves such sites out.", "At 1 of the 6 sites it lies within the valence band."]}], "states_in_hse06": [{"charge": "0", "sites_by_where_its_carriers_lie": {"on or beside the defect": 4, "some trapped elsewhere in the film": 2}, "sites_where_it_is_the_lowest_of_the_charges_tried_somewhere_in_the_gap": 6, "sites_by_unpaired_electrons": {"1": 6}, "sites_by_element_with_most_spin": {"O": 6}, "the_guests_spin_and_bonds_are_of": "the 4 of these sites with no carrier elsewhere", "spin_on_the_added_Zn_where_the_state_has_unpaired_electrons": {"mean": 0.02, "standard_deviation": 0.02, "sites": 4}, "bonds_of_the_added_Zn": {"O": {"mean_number": 5.0, "mean_length_angstrom": 2.03}}, "formation_energy_in_r2scan_ev": {"mean": 6.04, "standard_deviation": 0.2, "sites": 6}}, {"charge": "−1", "sites_where_it_is_the_lowest_of_the_charges_tried_somewhere_in_the_gap": 6, "sites_by_unpaired_electrons": {"0": 6}, "bonds_of_the_added_Zn": {"O": {"mean_number": 4.8, "mean_length_angstrom": 2.01}}, "formation_energy_in_r2scan_ev": {"mean": 6.51, "standard_deviation": 0.16, "sites": 6}}], "film": {"cells": 6, "atoms_in_a_cell": {"Al": 28, "Hf": 14, "O": 70}, "atoms_of_all_its_cells_by_number_of_bonds_in_r2scan": {"Al": {"4": 67, "5": 84, "6": 17}, "Hf": {"5": 4, "6": 35, "7": 39, "8": 6}, "O": {"2": 12, "3": 315, "4": 93}}, "density_in_r2scan_rvv10_g_per_cm3": 5.79, "static_dielectric_constant_in_r2scan": 13.41, "electronic_dielectric_constant_in_r2scan": 3.41, "gap_in_hse06_ev": 5.73, "gap_in_r2scan_ev": 4.59, "cells_found_to_trap_one_hole_stably_with_nothing_added_in_hse06": "6 of 6", "level_of_that_hole_above_valence_edge_in_hse06_ev": {"mean": 0.83, "standard_deviation": 0.22, "sites": 6}, "cells_found_to_trap_one_electron_stably_with_nothing_added_in_hse06": "6 of 6", "level_of_that_electron_above_valence_edge_in_hse06_ev": {"mean": 5.22, "standard_deviation": 0.3, "sites": 6}}, "run_times": ["a batch of r²SCAN relaxations in our DFT code, 50 runs (112 atoms): 14 to 1,086 s each on 16 vCPUs (AMD EPYC, Intel Xeon).", "a batch of r²SCAN single points in our DFT code, 6 runs (112 atoms): 10 to 14 s each on 16 vCPUs (AMD EPYC).", "a batch of HSE06 relaxations in our DFT code, 27 runs (112 atoms): 80 to 3,024 s each on 16 vCPUs (AMD EPYC).", "a batch of HSE06 single points in our DFT code, 10 runs (112 atoms): 27 to 412 s each on 16 vCPUs (AMD EPYC)."]}